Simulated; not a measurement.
{"formula": "Zr6RuPd", "space_group": "I4/mmm", "property": "electric field gradients and quadrupole couplings", "method": {"name": "r²SCAN", "program": "our DFT code", "known_error": "In our tests on 74 crystals, 83 quadrupole couplings of various elements lay typically 10% from the measured ones, and within 25% four times in five, though small ones can be far off."}, "notes": ["The gradients are for atoms at rest. Vzz is the tensor's principal value of largest size. A coupling is the size of eQVzz/h, for the isotope's tabulated quadrupole moment Q (Stone, IAEA, INDC(NDS)-0833, 2021). A site's number counts its element's sites in the structure's order.", "The gradient at Pd is what is left of large parts that cancel. In our repeats of gradients over 0.3 × 10²¹ V/m² that passed our other checks, our DFT code's and VASP's sizes differed by over a quarter at 3 of 36 sites of Pd and 12 of 55 of Pt."], "caution": "Some of these results are doubtful; see the notes after them.", "values": {"sites": {"Zr1": {"Vzz_1e21_V_per_m2": 4.59, "asymmetry": 0.0, "isotope": "91Zr", "quadrupole_coupling_size_MHz": 19.5, "highest_NQR_line_MHz": 5.86}, "Zr2": {"Vzz_1e21_V_per_m2": 1.02, "asymmetry": 0.15, "isotope": "91Zr", "quadrupole_coupling_size_MHz": 4.34, "highest_NQR_line_MHz": 1.3}, "Ru": {"Vzz_1e21_V_per_m2": -6.95, "asymmetry": 0.0, "isotope": "101Ru", "quadrupole_coupling_size_MHz": 77.3, "highest_NQR_line_MHz": 23.2}, "Pd": {"Vzz_1e21_V_per_m2": -2.72, "asymmetry": 0.0, "Vzz_axis": "along c", "isotope": "105Pd", "quadrupole_coupling_size_MHz": 43.5, "highest_NQR_line_MHz": 13.0}}}, "structure": {"cell": {"a": 4.681, "c": 14.931}, "sites": [["Zr", "4e", 0, 0, 0.2485], ["Zr", "8g", 0, 0.5, 0.1095], ["Ru", "2a", 0, 0, 0], ["Pd", "2b", 0, 0, 0.5]], "relaxed_in": "r²SCAN", "starting_structure": "a calculated one from the Alexandria database"}, "ground_state": {"method": "r²SCAN", "program": "our DFT code", "energy_above_hull_meV_per_atom": 45, "magnetic_order": "none"}, "notes_on_the_results": {"notes": ["By Löwdin's projections, Pd's d orbitals hold 9.23 electrons, and dxy + dx²−y² − (dxz + dyz)/2 − dz² is +0.01, with z along the axis of Vzz. These counts move charge from anions to cations, so they compare only between sites with like neighbours, and to about 0.03 electron. A positive imbalance makes Vzz more positive, but uneven p orbitals, which aren't counted, often outweigh it.", "At Zr1, Zr2 and Ru, a coarser mesh of k-points may change the gradient by up to a quarter, or by 0.04 × 10²¹ V/m² where it is small."]}, "run_times": {"this_property": ["Our DFT code, r²SCAN single point with electric field gradients (8 atoms, 2,700 k-points): 13 s on 16 vCPUs (AMD EPYC).", "Our DFT code, r²SCAN single point with electric field gradients (8 atoms, 1,125 k-points): 20 s on 4 vCPUs (AMD EPYC).", "Our DFT code, r²SCAN single point (8 atoms, 576 k-points): 17 s on 4 vCPUs (AMD EPYC).", "Together these used 5.9 vCPU-minutes."]}}